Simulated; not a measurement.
{"formula": "Ca2MnH6", "space_group": "Fm-3m", "property": "magnetic ordering temperature, exchange couplings and magnons", "method": {"name": "r²SCAN fit to collinear orders' energies, with a classical Monte Carlo", "program": "The DFT code and UppASD 6.0.2", "known_error": "On insulators in our tests, it came within a quarter of the measured ordering temperature for 8 of 17, and was mostly too high."}, "notes": ["These values belong to the calculated collinear order, which may well not be the real one, and another order would have others.", "The couplings are from the energies of collinear orders, with the relaxed crystal held. 12 runs were made, in cells of up to 36 atoms. The k-meshes have 48 to 108 points. The order's distortion, which is averaged out of the structure, is left out of these runs too. It lowers the calculated order, so the model can understate that order's stability and its ordering temperature.", "The Curie–Weiss temperature is much rougher than an ordering temperature, and can have the wrong sign where couplings compete.", "With the same couplings, quantum spins S would have mean-field and Curie–Weiss temperatures (S + 1)/S times as large as these classical ones.", "For Cr, Mn, Fe and Ni, r²SCAN's couplings are about 1.2 to 2.2 times too strong (judging by Alaei et al., arXiv:2504.15764). Classical spins order too low, which partly hides that in the temperature.", "The remaining notes are on the crystal's structure and ground state.", "r²SCAN can choose the wrong magnetic order, or give one to a crystal that really has none."], "caution": "Some of these results are doubtful; see the notes after them.", "values": {"neel_temperature_K": null}, "structure": {"cell": {"a": 7.077}, "sites": [["Ca", "8c", 0.25, 0.25, 0.25], ["Mn", "4a", 0, 0, 0], ["H", "24e", 0.2331, 0, 0]], "relaxed_in": "r²SCAN", "starting_structure": "a calculated one, made by putting other elements into a structure from the Materials Project or the Crystallography Open Database and relaxing it with the learned potential PET-OMat"}, "ground_state": {"method": "r²SCAN", "program": "dft", "energy_above_hull_meV_per_atom": 0, "magnetic_order": "antiferromagnetic"}, "notes_on_the_results": {"notes": ["Those differ slightly, which adds to the error of any difference between the runs, and can by itself fail a check.", "The fit is too poor for any of the figures below to be given as a value. Such a misfit comes from couplings of more than two spins, from orbitals that are filled differently in different orders, or from longer couplings than could be fitted.", "They are fitted to E = −Σ J e·e over pairs of unit vectors, so a positive J favours parallel spins. There are 3 couplings, out to 8.7 Å, which take in those of longer bonds. Of the couplings, 2 are too small to tell from none, and taken as none. The fit misses the energies by 54 meV per spin, where those energies span 170 meV per spin. The spins are Mn 1.0 μB, by the orders' net moments.", "The chief couplings in meV, each with the first atom's number of such neighbours and how their spins lie: Mn–Mn +4.53 (12 at 5.00 Å, 67% opposed).", "All of one atom's couplings add up to: Mn −18.1 meV. In such a sum each counts as positive where it favours this order. In the model, parallel spins lie 36 meV per spin below this order, with the structure held.", "Cooled in UppASD, the model ends in another collinear order, 36 meV per spin below this order. In that state the Mn–Mn pairs at 5.00 Å that are opposed in this order have a mean cosine of +1.00. The gain is under twice what the fit misses its own energies by, so it doesn't show which state is really lower.", "In a classical Monte Carlo (UppASD) the cooled state orders at 167 K, against 210 K in mean field. That state isn't the collinear order that was calculated. The Curie–Weiss temperature is +210 K for these classical spins.", "The remaining notes are on the crystal's structure and ground state.", "In its magnetic order, a distortion strains the crystal by up to 2.1% and shifts atoms by up to 0.04 Å, which is averaged out in the structure that is given.", "Without a U, the gap in r²SCAN of a compound with moments on an open d shell can be several times too narrow."]}, "run_times": {"this_property": ["r²SCAN single point, 2 runs (18 atoms, 96 k-points, spin-polarised): 17 s each on 4 vCPUs (Intel Xeon).", "r²SCAN single point, 3 runs (36 atoms, spin-polarised): from 15 s to 18 s (both of those: 48 k-points) on 16 vCPUs (Intel Xeon), summing to 51 s.", "r²SCAN single point, 2 runs (18 atoms, 108 k-points, spin-polarised): 19 to 25 s each on 4 vCPUs (Intel Xeon).", "r²SCAN single point, 5 runs (36 atoms, spin-polarised): from 7 s (75 k-points) to 14 s (64 k-points) on 16 vCPUs, summing to 53 s.", "UppASD, classical Heisenberg Monte Carlo temperature scan with the model's ground state (2 spins and 12 couplings per cell, supercells of some thousands of spins): 32 s on 16 vCPUs (AMD EPYC).", "Together these used 41 vCPU-minutes."]}}